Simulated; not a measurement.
{"formula": "Cs6CdO4", "space_group": "P6_3mc", "property": "relaxed structure and formation energy", "method": {"name": "r²SCAN+rVV10", "program": "dft"}, "notes": ["A learned potential took the relaxation's first steps, and DFT finished it. No distortion of lower symmetry was looked for, except any that an order of spins or orbitals brings, so the crystal may be unstable against one.", "The hull is built from a list of measured and predicted phases of these elements, in the same method. Most of those were relaxed by a learned potential and then loosely by DFT, which in a few left the potential's cell as it was.", "A label such as Cs1 counts that element's sites, in the structure's order.", "The formation energy is relative to bcc Cs, hcp Cd and O₂ molecules.", "Our list of phases has no other structure of this formula, so none was compared.", "The gap of an oxide of Zn, Cd, In or tetravalent Sn in r²SCAN+rVV10 is often half the real one."], "values": {"formation_energy_eV_per_atom": -1.253, "energy_above_hull_meV_per_atom": 2, "cohesive_energy_eV_per_atom": 2.83, "band_gap_eV": 2.18, "gap_is_direct": false, "least_direct_gap_eV": 2.21, "density_g_per_cm3": 5.75, "volume_Å3_per_atom": 25.57, "magnetic_order": "none", "dimensions_of_bonding": 3, "is_polar": true, "nearest_neighbours_Å": {"Cd–O": 2.19, "Cs–O": 2.79}, "neighbours": {"Cs1": "4 O (1 at 2.79, 2 at 3.13 and 1 at 3.25 Å) [CsO₄, with angles of 74, 100, 111 and 137°]", "Cs2": "5 O (1 at 2.94, 2 at 2.99 and 2 at 3.34 Å) [1 more O at 3.74 Å]", "Cd": "4 O (1 at 2.19 and 3 at 2.29 Å) [CdO₄ tetrahedron]", "O1": "1 Cd at 2.19 Å and 6 Cs (3 at 2.94 and 3 at 3.25 Å)", "O2": "1 Cd at 2.29 Å and 7 Cs at 2.79 to 3.34 Å"}, "shortest_distances_of_other_pairs_Å": {"Cs–Cd": 3.5, "Cs–Cs": 3.52}, "lowest_mixture_of_other_formulas": [{"formula": "Cs4CdO3", "space_group": "P-1", "share_of_atoms": 0.727, "formation_energy_eV_per_atom": -1.278, "structure_is_by_analogy": true}, {"formula": "Cs2O", "space_group": "R-3m", "share_of_atoms": 0.273, "formation_energy_eV_per_atom": -1.195, "structure_is_from": "the Materials Project"}], "energy_above_that_mixture_meV_per_atom": 2}, "structure": {"cell": {"a": 9.587, "c": 7.066}, "sites": [["Cs", "6c", 0.139, 0.861, 0], ["Cs", "6c", 0.4601, 0.5399, 0.3397], ["Cd", "2b", "1/3", "2/3", 0.7392], ["O", "2b", "1/3", "2/3", 0.0492], ["O", "6c", 0.2026, 0.7974, 0.6346]], "relaxed_in": "r²SCAN+rVV10", "before_relaxation": {"source": "a calculated one from the Alexandria database", "space_group": "P6_3mc", "cell": {"a": 10.036, "c": 7.174}, "sites": [["Cs", "6c", 0.1452, 0.8548, 0], ["Cs", "6c", 0.4569, 0.5431, 0.3621], ["Cd", "2b", "1/3", "2/3", 0.7591], ["O", "2b", "1/3", "2/3", 0.0695], ["O", "6c", 0.2065, 0.7935, 0.6453]]}}, "notes_on_the_results": {"notes": ["The relaxed crystal is itself among the listed phases, one built by analogy with a form of K₆CdO₄.", "No moments survive from a start with parallel spins.", "The band gap is indirect, from K to Γ. The least direct gap lies at Γ."], "on_the_method": {"known_error": "On compounds with a large volume per atom in our tests, it missed measured formation enthalpies by 0.06 eV per atom and volumes by 1.7% on average. Its competing phases and elements may have used any of our builds. Put on one zero, their energies agreed within 0.13 meV per atom in nine of ten, but about one magnetic run in fifty ended in another state."}}, "run_times": {"relaxation_and_ground_state": ["The learned potential PET-MAD, first guess at the structure, which DFT may not use (22 atoms): 10 s on 4 vCPUs (AMD EPYC).", "r²SCAN+rVV10 single point, 2 runs (22 atoms): 14 s (96 k-points) and 28 s (36 k-points, spin-polarised) on 16 vCPUs (Intel Xeon).", "r²SCAN+rVV10 relaxation (22 atoms, 36 k-points, 6 steps): 13 s on 16 vCPUs (Intel Xeon).", "r²SCAN+rVV10 single point with band energies, 2 runs (22 atoms, 36 k-points): 14 s (bands at 12 k-points) and 24 s (bands at 41 k-points) on 16 vCPUs (Intel Xeon).", "Together these used 25 vCPU-minutes."]}}